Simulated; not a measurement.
{"film": "amorphous InGaZnO₄ of low density (4.75 g/cm³)", "defect": "an oxygen vacancy", "series": "Oxygen vacancies in amorphous InGaZnO₄ of low density (4.75 g/cm³), from site to site", "method": "Plane-wave PAW DFT in our DFT code, at the one k-point (¼, ¼, ¼) and at the film's own fixed lattice. r²SCAN found the structures, with the middle of a smooth cutoff at 330 eV in the searches and then at 540 eV. HSE06, DD-PBE0 and HISS are single points at those structures, at 510 eV. DD-PBE0 has 1/ε∞ = 0.337 of exact exchange, by the film's calculated ε∞, and HISS is a double range-separated hybrid. An even number of electrons was relaxed without spin, and then tested for a lower magnetic state in r²SCAN, but in the hybrids only at saddles with a narrow gap. \"HSE06, relaxed\" is no single point, but has each structure converged again in HSE06. At each charge DFT relaxed starting structures about the site, and for a full shell that stayed there a learned potential proposed more. The lowest form at the site was taken, which needn't be the lowest in the cell. Where hops were searched, it then settled, step by step, into any lower minimum that it reaches with its electrons kept, either over less than 0.2 eV or, if that minimum is no hop away, by a way no higher than its lowest hop. Values are for the settled form unless they say otherwise. A vacancy lies at that O site of the perfect film which is left over when all O are matched to those by the least movement, so it can move while trapped electrons stay on some of the same metals. An ionised one often settles at another site, and its main level then includes that move. Annealing, which wasn't done, would let an ionised one find lower sites and the glass close up further about it, and so raise its levels. A formation energy has the Fermi level at the conduction edge, counts O from ½O₂ and H from ½H₂ at rest, and has Kumagai and Oba's correction for a charge's images. A level (q/q′) is the Fermi level at which those charges tie. Levels are counted from the same method's conduction edge in the perfect cell, with its atoms at rest, so a negative one is in the gap and a positive one in the band. That edge is at Γ, from a 2×2×2 mesh. Electrons that spread over more than a quarter of the atoms are the band's, and give no value. Atoms' shares and charges, lengths and harmonic wavenumbers are r²SCAN's. A free energy adds the ideal gas and three modes for each atom that comes or goes, and no other change in the film's vibrations or edges. To see whether the glass itself had relaxed, each full shell's form was undone, with any missing O put back in the best of up to 25 holes. A form one hop away wasn't, and may include such a gain. It's the end of one of the lowest few hops, and others may end lower. In, Ga and Zn count as bonded to O within 2.65, 2.35 and 2.5 Å, and to H within 2.45, 2.2 and 2.25. A bond to O is broken or made if it passes that by 0.15 Å on both sides. Coordinates are in Å from the O, the vacant site, the H or the middle of two H.", "film's_making": "The film is modelled by 8 cubic, periodic and stoichiometric cells of 168 atoms, with no surface and no hydrogen of their own. A learned potential cooled each from a melt, at 10 K/ps from 1,900 to 700 K, in a swollen box that it then released, which left it less dense, with wider voids. r²SCAN relaxed the cells to zero pressure, though a cube keeps a shear stress of about 1 GPa, and aged them: it put a vacancy (neutral, and +2) or a proton at each O, or a hydride beside each metal atom, relaxed, undid that and relaxed again, and kept any form that was over 0.04 eV lower with no O–O or metal–metal bond. A wider search can still find lower ones. A sputtered or ALD film isn't made so, and its structure may differ.", "known_errors": "At 34 sites r²SCAN's search was repeated with twice the effort and another seed. Of their 60 forms, 49 kept their energy within 0.05 eV. Seven came out lower, by up to 0.4 eV (about 30% of r²SCAN's gap), and four higher, by up to 0.75. Forms in five compositions were relaxed again in cells eight times as large, in r²SCAN at the lower cutoff and with no new search. Some bare vacancies then gave their electrons to the band, and fell by 0.4 to 1.5 eV (30% of r²SCAN's gap or more), so the small cell can hold forms that a film wouldn't. They were all three neutral ones whose filled level lay within 0.3 eV of the conduction edge, three of 13 from there to 0.7, and seven of nine at +1 within 0.6, but none of 13 deeper forms. With electrons kept at the defect, 39 levels moved by 0.05 eV (root mean square; 4% of that gap), and 81 formation energies by 0.06, but 20 others, in which more than five atoms move over 0.5 Å, by 0.18 (15%). At the same structures, 16 r²SCAN levels differed in VASP by 0.04 eV, and 40 formation energies by 0.07 (root mean squares; 3 and 5% of the gap). From each method's conduction edge, 29 levels lay on average 0.57 eV higher in r²SCAN than in the RPA with G₀W₀'s edge, and 0.40 higher in HSE06 (19 and 14% of G₀W₀'s gap). DD-PBE0's and HISS's differed from the RPA's by 2 and 5% of it (root mean squares), though their gaps are 17% wider. Where the ionised vacancy barely stays at its site, how far it settles depends on the search. ", "lab_check": "We found no measured thermodynamic level or formation energy of this defect in an amorphous film, so those and their trends with composition are unchecked. In crystalline ZnO, each method makes the vacancy deep, with no stable +1 charge, as is observed. Its filled level's depth there was 32% (1.0 eV) less than its absorption peak's energy in HSE06, which misses our bar of 0.8 eV, and 9 to 11% less in DD-PBE0 and HISS. With no bar set, 53 neutral vacancies' filled levels in amorphous InGaZnO₄ were compared with the mean optical depths of states in two sorts of transistor, which were put down to vacancies only by comparison with DFT. On average HSE06's were 17 and 31% too shallow, DD-PBE0's 36 and 13% too deep, and HISS's within 15%. HSE06's gap of amorphous InGaZnO₄ is 21% under measured ones, and DD-PBE0's and HISS's are 8 to 9% over.", "cell": {"atoms": "In24 Ga24 Zn24 O96", "side_Å": 13.92, "film's_density_g/cm³": 4.75}, "site": "cell 1, site 149 (In2Zn), an O that was chosen at random, apart from its cell's others, but its defect then led to a lower form of the cell, in which it needn't be a typical one", "that_O_in_the_perfect_film": {"its_metals_(and_how_many_O_each_has)": "Zn at 1.89 Å (4 O), In at 2.06 Å (5 O), In at 2.17 Å (6 O)", "Bader_charge_e": -1.25, "electron's_potential_energy_over_the_mean_at_O_eV": 0.35, "atoms_within_3.5_Å_xyz": "O 0.00 0.00 0.00; Zn 0.09 1.82 -0.51; In 0.55 -0.65 -1.88; In -1.40 -1.64 0.25; O -0.11 -2.63 -1.25; O 1.36 1.41 -2.23; O -2.84 -0.39 -0.94; O -2.03 2.17 -0.55; O -2.44 -0.77 1.85; Ga -2.22 1.13 -2.15; O -1.27 -0.31 -3.04; O -0.05 -3.01 1.53; In -3.23 0.93 0.81"}, "cell's_gap_eV": {"r²SCAN": 1.39, "HSE06": 2.49, "DD-PBE0": 4.03, "HISS": 3.35, "HSE06, relaxed": 2.5}, "calculated_static_permittivity_in_the_correction": 8.0, "charges": [{"charge": "+2", "starting_structures": "25, of which 2 went to another place or bonding", "film's_change": {"furthest_move": "O by 0.87 Å", "move_over_0.5_Å": "8 O, 1 Zn and 3 In", "bonds_broken": "5 In–O and 2 Zn–O", "bonds_made": "3 In–O and 4 Zn–O"}, "of_which_the_images'_correction_in_r²SCAN_eV": 0.47, "a_lower_form_one_hop_away": {"hop": "the vacancy moves", "barrier_in_r²SCAN_eV": 0.31}}, {"charge": "+1", "starting_structures": "4", "trapped_electrons": "weren't traced to particular atoms", "film's_change": {"furthest_move": "Zn by 1.42 Å", "move_over_0.5_Å": "5 Zn, 10 O and 3 In", "bonds_broken": "3 In–O and 6 Zn–O", "bonds_made": "2 In–O and 5 Zn–O"}, "trapped_electrons'_Kohn–Sham_level_eV": {"DD-PBE0": -3.63, "HISS": -2.88, "HSE06, relaxed": -2.2}, "of_which_the_images'_correction_in_r²SCAN_eV": 0.17}, {"charge": "0", "starting_structures": "28", "trapped_electrons": {"of_the_highest_filled_level": "In with 3 O has 20% (and gains 0.83 e), Zn with 2 O has 12% (and gains 0.30 e)", "closest_of_those_metals": "In–Zn at 2.59 Å, against 2.86 in the perfect film"}, "film's_change": {"furthest_move": "Zn by 1.44 Å", "move_over_0.5_Å": "5 Zn, 10 O and 3 In", "bonds_broken": "4 In–O and 6 Zn–O", "bonds_made": "2 In–O and 4 Zn–O"}, "trapped_electrons'_Kohn–Sham_level_eV": {"r²SCAN": -1.09, "HSE06": -1.78, "DD-PBE0": -3.09, "HISS": -2.31, "HSE06, relaxed": -1.8}}], "notes": ["Adding this defect and undoing it lowered the cell by 0.99 eV in r²SCAN, so the search began again from the lower cell, in which the chosen O may have moved, and all values are counted from that."], "note_on_the_runs": "A run of rough relaxations has up to four, with the time of all and the steps of the longest.", "run_times": ["rough r²SCAN relaxations of a search, in our DFT code, 115 runs (167 to 168 atoms): 50 to 1,357 s each on 8 vCPUs (AMD EPYC, Intel Xeon).", "relaxations with a learned potential, and not DFT, 8 runs (167 atoms): 6 to 8 s each on one shared H100.", "r²SCAN relaxation and single point, in our DFT code, 8 runs (167 to 168 atoms): 251 to 981 s each on 8 vCPUs (AMD EPYC).", "single points in HSE06, DD-PBE0, HISS, with the search for lower states, in our DFT code, 4 runs (167 to 168 atoms): 56 to 184 s each on one H200.", "HSE06 relaxation and single point, in our DFT code, 4 runs (167 to 168 atoms): 25 to 62 s each on one H200.", "rough r²SCAN relaxations of a search, in our DFT code, 2 runs (167 atoms): 275 to 287 s each on 4 vCPUs (AMD EPYC).", "the molecule O₂ in each method, in our DFT code (2 atoms): 75 s on one H200.", "r²SCAN force constants by finite differences, in our DFT code (168 atoms): 359 s on 8 vCPUs (AMD EPYC).", "rough r²SCAN relaxations of a search, in our DFT code (168 atoms): 8 s on one H200.", "single points in r²SCAN, HSE06, DD-PBE0, HISS, with the search for lower states, in our DFT code (168 atoms): 145 s on one H200.", "single points in HSE06, with the search for lower states, in our DFT code (168 atoms): 42 s on one H200.", "r²SCAN relaxation and single point, in our DFT code (168 atoms): 14 s on one H200."]}